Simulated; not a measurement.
{"formula": "TiCl3", "space_group": "C2/c", "property": "surface energy and band edges", "of": {"face": "(0 0 1)", "termination": "3 Cl, with 2 Ti at 1.38 Å beneath it as cut", "pattern": "1 of 2 that end so"}, "method": {"name": "r²SCAN+U+rVV10 (U = 1.4 eV on Ti) on a slab", "program": "dft", "known_error": "Magnets with a gap are untested, and on ten faces of other crystals ionisation energies were on average 0.8 eV too low in r²SCAN and 0.4 eV off in HSE06, and up to 1.7 and 1.1 too low. No slab in those tests had a U."}, "notes": ["The slab was started in the crystal's magnetic order, and no other was tried at the face.", "Layers, chains or molecules can stay where the learned potential left them, with forces under the limit, so the outer atoms' moves are unsure.", "The moments are sizes, for each element's outermost atoms, however deep those lie. Each is within a sphere whose radius is about 0.4 of its atom's shortest bond, so a change in that bond at the face changes the value by that alone.", "The cut breaks no bond between nearest neighbours.", "In the slab's middle, the orbitals that have a U started from the crystal's own filling. Near its faces they went on from a thinner slab's, which had started from that too. The free atoms were slightly shaken. The outer ions' other fillings weren't searched, and one may lie lower.", "The slab is bare and stoichiometric. A learned potential (PET-OMat) chose its cut and starting positions, from which r²SCAN+U+rVV10 relaxed it, with its middle held. A reconstruction may have been missed.", "The remaining notes are on the crystal's structure and ground state.", "In our tests on five chlorides and bromides, the gap in r²SCAN with a U was up to 1.5 eV too narrow.", "r²SCAN+U+rVV10 can choose the wrong magnetic order, or give one to a crystal that really has none.", "A U can give moments to a compound with one d electron that really has none, as it does the metal SrVO₃, and VO₂, whose ions really pair."], "caution": "The crystal's structure or ground state is in some doubt; see the notes after the results.", "structure": {"cell": {"a": 6.11, "b": 10.896, "c": 11.623, "beta": 90.52}, "sites": [["Ti", "4e", 0, 0.0054, 0.25], ["Ti", "4e", 0, 0.3287, 0.25], ["Cl", "8f", 0.1484, 0.1672, 0.1302], ["Cl", "8f", 0.1815, 0.156, 0.6311], ["Cl", "8f", 0.1811, 0.5099, 0.6313]], "relaxed_in": "r²SCAN+U+rVV10 (U = 1.4 eV on Ti)", "starting_structure": "a measured one from the Crystallography Open Database", "slab": {"atoms": 128, "thickness_A": 23.2, "surface_cell": {"a": 10.66, "b": 12.49, "gamma": 88.6}}}, "values": {"surface_energy_J_per_m2": 0.1, "cleavage_energy_meV_per_A2": 12.8, "ionisation_energy_eV": 6.59, "electron_affinity_eV": 4.94, "gap_at_face_eV": 1.65, "tensile_surface_stress_averaged_over_directions_N_per_m": 0.0, "outer_atoms_move_out_from_slab_middle_A": {"Cl": 0.02}, "moment_within_spheres_of_topmost_atoms_μB": {"Ti": 0.82}, "their_moment_within_spheres_in_the_crystal_μB": {"Ti": 0.82}}, "ground_state": {"method": "r²SCAN+U+rVV10", "program": "dft", "energy_above_hull_meV_per_atom": 0, "magnetic_order": "antiferromagnetic"}, "notes_on_the_results": {"notes": ["A calculation of the band edges in HSE06 failed.", "Another cut of this face gives 0.1 J/m².", "The remaining notes are on the crystal's structure and ground state.", "In its magnetic order, a distortion shifts atoms by up to 0.01 Å, which is averaged out in the structure that is given."]}, "run_times": {"this_property": ["The learned potential PET-OMat, first guess at the structure, which DFT may not use (64 atoms): 11 s on 4 vCPUs (AMD EPYC).", "The learned potential PET-OMat, screening and relaxations of candidate slabs, 6 runs: from 7 s (at most 96 atoms) to 7.9 min (at most 200 atoms, 9 faces) on 16 vCPUs, summing to 18 min.", "r²SCAN+U+rVV10 relaxation in a fixed cell, 7 runs (spin-polarised, 5 steps): from 2.9 min (64 atoms, 10 k-points) to 18 min (128 atoms, 4 k-points, cell with vacuum) on 16 vCPUs (Intel Xeon), summing to 57 min.", "r²SCAN+U+rVV10 relaxation in a fixed cell, 3 runs (192 atoms, 2 k-points, spin-polarised, cell with vacuum): from 37 min (14 steps) to 48 min (23 steps) on 32 vCPUs (Intel Xeon), summing to 2.1 h.", "r²SCAN+U+rVV10 single point, 11 runs (spin-polarised): from 38 s (64 atoms, 4 k-points, cell with vacuum) to 12 min (192 atoms, 4 k-points, cell with vacuum) on 16 vCPUs, summing to 32 min.", "r²SCAN+U+rVV10 single point with band energies, 3 runs (spin-polarised): from 59 s (64 atoms, 6 k-points, bands at 1 k-point) to 17 min (128 atoms, 4 k-points, bands at 14 k-points, cell with vacuum) on 16 vCPUs (Intel Xeon), summing to 27 min.", "HSE06 single point with band energies (64 atoms, 4 k-points, bands at 1 k-point, spin-polarised): 3.5 min on 32 vCPUs (AMD EPYC).", "HSE06 single point, with its SCF unconverged, 4 runs (64 atoms, 2 k-points, spin-polarised, cell with vacuum): 9.0 to 17 min each on 32 vCPUs (Intel Xeon), summing to 50 min.", "r²SCAN+U+rVV10 relaxation in a fixed cell, out of memory (192 atoms, 8 k-points, spin-polarised, cell with vacuum): 2.2 min on 32 vCPUs (Intel Xeon).", "Together these used 131 vCPU-hours.", "These runs were for 5 cuts of its faces together."]}}